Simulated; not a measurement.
{"formula": "FePt5P", "space_group": "P4/mmm", "property": "magnetic moments under pressure", "method": {"name": "r²SCAN, from cells of slightly less and more volume with the shape and atoms relaxed, at 0 K", "program": "dft", "known_error": "In our tests of r²SCAN on three strongly magnetic metals, the net moment's fall with pressure was within 12% of the measured one in two of them, but three times too small in YFe₂, and in 29 crystals whose d ln m/d ln V was 1 or more, another meta-GGA found no magnetic order in half, and typically differed by a factor of two in the rest."}, "notes": ["The values leave out spin–orbit coupling.", "The remaining notes are on the crystal's structure and ground state.", "r²SCAN can give a metal moments that are too large, or that the real one lacks, and can choose the wrong order."], "structure": {"cell": {"a": 3.907, "c": 6.854}, "sites": [["Fe", "1a", 0, 0, 0], ["Pt", "1c", 0.5, 0.5, 0], ["Pt", "4i", 0, 0.5, 0.2879], ["P", "1d", 0.5, 0.5, 0.5]], "relaxed_in": "r²SCAN", "starting_structure": "a calculated one, made by putting other elements into a structure from the Materials Project or the Crystallography Open Database and relaxing it with the learned potential PET-OMat"}, "values": {"log_moment_slope_with_log_volume": 0.22, "hydrostatic_bulk_modulus_GPa": 240}, "ground_state": {"method": "r²SCAN", "program": "dft", "energy_above_hull_meV_per_atom": 0, "magnetic_order": "antiferromagnetic"}, "notes_on_the_results": {"notes": ["With 2% less and more volume (steps of 0.02 in ln V), and the shape and atoms relaxed, in the same magnetic order, the pressure changes by +5.05 and −4.55 GPa, which is a bulk modulus of 240 GPa. Each 1% of volume changes a by 0.32% and c by 0.36%.", "The integral of the spin density's size, which is 0.61 μB per atom, changes by −0.45% when squeezed and by +0.42% when stretched, so d ln m/d ln V is 0.22."]}, "run_times": {"this_property": ["r²SCAN relaxation in a fixed cell, 6 runs (14 atoms, 480 k-points, spin-polarised): from 37 s to 62 s (both of those: 3 steps) on 16 vCPUs (AMD EPYC), summing to 4.8 min."]}}